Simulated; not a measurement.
{"material": "amorphous Mg₀.₈Hf₀.₂O₁.₂ on Si", "family": "amorphous insulators on silicon, germanium and other cubic channels", "design": {"channel": "Si", "host": "Mg", "guest": "Hf", "share": 0.2, "nitrogen": 0}, "what": "one periodic stack of amorphous Mg₀.₈Hf₀.₂O₁.₂ and Si(001), with two interfaces", "formula": "Hf12Mg48O88Si88", "method": "A stack is periodic, with two abrupt interfaces on Si(001), and has no native oxide, interlayer, hydrogen or fixed charge. The insulator has just enough extra anions to take the electrons of the faces' cut bonds. The insulator was melted and quenched between the faces by the learned potential PET-MAD, with every mass set to 25 u, under restraints that keep the channel whole, its back bonds free of anions, the anions apart and the film unpolarised. Then r²SCAN relaxed it for up to about eight steps at one k-point, with the channel's inner planes held, and lined up the two sides by the potentials at their atoms. The insulator's edges are medians over 6 cells of the glass alone, which PET-MAD quenched and r²SCAN relaxed. They are from PBE0 with 1/ε∞ of exact exchange, in one snapshot of PET-MAD's zero-point and 300 K vibrations. The channel's edges are HSE06's at r²SCAN's lattice, with the valence edge raised as spin–orbit coupling raises r²SCAN's. The code is our DFT code, but for the channel's lattice and spin–orbit shift and the glass's ε∞, which are VASP's.", "check_against_measurements": {"summary": "This method failed its check, against internal photoemission from one group on 12 channels and photoemission from seven groups on silicon. Between channels, a change in the insulator's conduction edge over the channel's valence edge was 0.68 eV off (root mean square), where 0.5 was allowed and predicting no change gives 0.70. A change of insulator was 0.69 eV off for electrons, against 0.64, and 0.87 for holes, against 0.92. Without silica, both were about twice as far off as predicting no change. Against internal photoemission, the conduction edges of insulators other than silica lay 0.5 eV too low on silicon, on average, and 0.5 eV too high on germanium. Barriers for holes were 0.7 eV too high on average, and Al₂O₃'s and HfO₂'s on silicon 0.9 to 2.3 eV too high. Nine of the alloy channels weren't compared, SiGe among them. The channel's gap, which the barrier for electrons subtracts, is unchecked, as are the density, the permittivity and the bonds.", "properties": {}}, "caveats": ["The potential feels no long-range field, and it sets where the ions near the interface end up, and so the interface's dipole. Melting eight pairs again in r²SCAN moved their mean barriers by up to 0.7 eV, and the standard errors leave that out.", "A stack has a gap if r²SCAN gives it over 0.3 eV at its one k-point. The others are averaged in, and the mean is unsound if they are the majority.", "By our own rule, a cell is partly crystallised if its cations' strongest Bragg peak is over half a perfect crystal's. Glassy ones have 0.15 to 0.4 of it, and some lie between.", "The hybrid's gaps of these glasses can miss those of real films by about 2 eV either way. Silica's is 9.9 eV against a measured 8.9 (Afanas'ev and Stesmans, 2000)."], "against_photoemission": "This very pair wasn't compared. In the check's MgO on Si, the insulator's conduction edge over the channel's valence edge is 0.80 eV below one group's measured value, and the barrier for holes is 0.31 eV above what follows from that group's gap of the insulator. This design may miss by another amount.", "this_stack": {"electron_barrier_ev": 1.769, "hole_barrier_ev": 3.052, "r2scan_gap_at_one_k_point_ev": 0.994}, "mean_of_all_stacks": {"electron_barrier_ev": 1.344, "hole_barrier_ev": 3.477, "percent_with_a_gap": 100.0}, "partly_crystallised": false, "strongest_bragg_peak_of_the_cations": 0.261, "mean_atom_of_the_channel_faces": {"bonds_to_insulator_anions": 2.0, "bonds_to_insulator_cations": 0.312, "bonds_along_the_face": 0.0, "share_with_under_four_bonds": 0.062}, "largest_force_left_ev_angstrom": 0.132, "quench_ps": 13.8, "structure_from_learned_potential": {"lattice_angstrom": [[10.88, 0.0, 0.0], [0.0, 10.88, 0.0], [0.0, 0.0, 30.944]], "sites_fractional": [["Si", 0.0327, 0.0316, 0.4487], ["Si", 0.2436, 0.2376, 0.4435], ["Si", 0.022, 0.5216, 0.4387], ["Si", 0.2248, 0.7412, 0.4438], ["Si", 0.5159, 0.0178, 0.4351], ["Si", 0.7204, 0.2368, 0.437], ["Si", 0.5111, 0.5273, 0.4364], ["Si", 0.7282, 0.7435, 0.4378], ["Si", 0.1339, 0.3788, 0.3978], ["Si", 0.3718, 0.1277, 0.3951], ["Si", 0.1237, 0.8859, 0.3993], ["Si", 0.3665, 0.6357, 0.3967], ["Si", 0.6185, 0.38, 0.3939], ["Si", 0.8831, 0.1311, 0.4013], ["Si", 0.6291, 0.8826, 0.3923], ["Si", 0.8778, 0.632, 0.3973], ["Si", 0.0024, 0.2547, 0.3538], ["Si", 0.2499, 0.9995, 0.3521], ["Si", 0.0019, 0.7568, 0.3532], ["Si", 0.2532, 0.5019, 0.3519], ["Si", 0.4969, 0.2513, 0.3509], ["Si", 0.7605, 0.0072, 0.3523], ["Si", 0.4989, 0.7537, 0.3516], ["Si", 0.7534, 0.5034, 0.3524], ["Si", 0.125, 0.125, 0.3076], ["Si", 0.375, 0.375, 0.3076], ["Si", 0.125, 0.625, 0.3076], ["Si", 0.375, 0.875, 0.3076], ["Si", 0.625, 0.125, 0.3076], ["Si", 0.875, 0.375, 0.3076], ["Si", 0.625, 0.625, 0.3076], ["Si", 0.875, 0.875, 0.3076], ["Si", 0.0, 0.0, 0.2637], ["Si", 0.25, 0.25, 0.2637], ["Si", 0.0, 0.5, 0.2637], ["Si", 0.25, 0.75, 0.2637], ["Si", 0.5, 0.0, 0.2637], ["Si", 0.75, 0.25, 0.2637], ["Si", 0.5, 0.5, 0.2637], ["Si", 0.75, 0.75, 0.2637], ["Si", 0.125, 0.375, 0.2197], ["Si", 0.375, 0.125, 0.2197], ["Si", 0.125, 0.875, 0.2197], ["Si", 0.375, 0.625, 0.2197], ["Si", 0.625, 0.375, 0.2197], ["Si", 0.875, 0.125, 0.2197], ["Si", 0.625, 0.875, 0.2197], ["Si", 0.875, 0.625, 0.2197], ["Si", 0.0, 0.25, 0.1758], ["Si", 0.25, 0.0, 0.1758], ["Si", 0.0, 0.75, 0.1758], ["Si", 0.25, 0.5, 0.1758], ["Si", 0.5, 0.25, 0.1758], ["Si", 0.75, 0.0, 0.1758], ["Si", 0.5, 0.75, 0.1758], ["Si", 0.75, 0.5, 0.1758], ["Si", 0.125, 0.125, 0.1318], ["Si", 0.375, 0.375, 0.1318], ["Si", 0.125, 0.625, 0.1318], ["Si", 0.375, 0.875, 0.1318], ["Si", 0.625, 0.125, 0.1318], ["Si", 0.875, 0.375, 0.1318], ["Si", 0.625, 0.625, 0.1318], ["Si", 0.875, 0.875, 0.1318], ["Si", 0.0033, 0.9998, 0.0869], ["Si", 0.2506, 0.2457, 0.0856], ["Si", 0.0035, 0.4956, 0.0874], ["Si", 0.251, 0.7478, 0.0884], ["Si", 0.5097, 0.995, 0.0851], ["Si", 0.7487, 0.2504, 0.0873], ["Si", 0.5028, 0.5015, 0.0863], ["Si", 0.7515, 0.746, 0.0863], ["Si", 0.1217, 0.3697, 0.0408], ["Si", 0.3868, 0.1257, 0.0419], ["Si", 0.1265, 0.8684, 0.0437], ["Si", 0.3701, 0.6224, 0.0428], ["Si", 0.6332, 0.3804, 0.0413], ["Si", 0.8786, 0.1291, 0.0443], ["Si", 0.6378, 0.8677, 0.0376], ["Si", 0.8777, 0.6182, 0.0436], ["Si", 0.9678, 0.2765, 0.9955], ["Si", 0.2714, 0.9797, 0.0028], ["Si", 0.028, 0.7144, 0.9993], ["Si", 0.2506, 0.4894, 0.9964], ["Si", 0.4784, 0.2885, 0.998], ["Si", 0.7696, 0.0066, 0.9958], ["Si", 0.4734, 0.7641, 0.9978], ["Si", 0.7646, 0.496, 0.9936], ["O", 0.6185, 0.2208, 0.7168], ["Mg", 0.0684, 0.7708, 0.6242], ["Hf", 0.4768, 0.482, 0.8209], ["O", 0.7584, 0.9067, 0.825], ["Hf", 0.3619, 0.5755, 0.6548], ["Mg", 0.7258, 0.3655, 0.7006], ["O", 0.0993, 0.2298, 0.7694], ["O", 0.5309, 0.7764, 0.5436], ["Mg", 0.1816, 0.8161, 0.8571], ["O", 0.2842, 0.6709, 0.703], ["O", 0.7839, 0.1808, 0.7951], ["O", 0.6334, 0.5696, 0.81], ["O", 0.277, 0.4689, 0.8335], ["O", 0.7661, 0.3647, 0.8836], ["Mg", 0.2391, 0.8488, 0.6987], ["Mg", 0.7552, 0.6044, 0.6642], ["O", 0.2494, 0.2156, 0.8653], ["O", 0.7404, 0.5397, 0.5323], ["Mg", 0.7753, 0.5108, 0.8469], ["Mg", 0.8836, 0.7864, 0.7083], ["O", 0.7387, 0.7854, 0.4877], ["O", 0.7953, 0.6648, 0.8803], ["Mg", 0.2192, 0.1564, 0.5372], ["O", 0.2566, 0.7917, 0.7938], ["O", 0.5006, 0.777, 0.7523], ["O", 0.2246, 0.5432, 0.5449], ["Mg", 0.3504, 0.6681, 0.7603], ["Mg", 0.9739, 0.2075, 0.6083], ["Hf", 0.6108, 0.9544, 0.8588], ["O", 0.937, 0.6083, 0.6866], ["Mg", 0.2474, 0.3986, 0.771], ["O", 0.4709, 0.9584, 0.4788], ["O", 0.6545, 0.1227, 0.8828], ["O", 0.059, 0.4769, 0.8877], ["O", 0.6134, 0.9608, 0.6505], ["O", 0.134, 0.6098, 0.9893], ["Mg", 0.1159, 0.6195, 0.9229], ["Mg", 0.664, 0.9061, 0.5305], ["Mg", 0.4346, 0.2425, 0.6985], ["Mg", 0.4978, 0.071, 0.6039], ["O", 0.4716, 0.7133, 0.6486], ["O", 0.7233, 0.5232, 0.7258], ["Mg", 0.6127, 0.646, 0.5089], ["O", 0.9664, 0.4944, 0.567], ["Mg", 0.2146, 0.3834, 0.8854], ["Mg", 0.5441, 0.8271, 0.6913], ["O", 0.6251, 0.1976, 0.6271], ["Mg", 0.0297, 0.0364, 0.9383], ["O", 0.7329, 0.6893, 0.6065], ["O", 0.0884, 0.0872, 0.5809], ["O", 0.0027, 0.218, 0.9483], ["O", 0.5111, 0.3182, 0.5533], ["O", 0.2643, 0.7238, 0.9018], ["Hf", 0.3638, 0.4257, 0.5355], ["O", 0.8547, 0.2515, 0.564], ["Mg", 0.7504, 0.1139, 0.5837], ["Mg", 0.1099, 0.627, 0.703], ["O", 0.1159, 0.6328, 0.4588], ["O", 0.7079, 0.7575, 0.6947], ["O", 0.6228, 0.63, 0.444], ["O", 0.9715, 0.2182, 0.8543], ["O", 0.8581, 0.1202, 0.6456], ["O", 0.491, 0.7024, 0.9493], ["Mg", 0.4081, 0.8393, 0.9108], ["Mg", 0.6123, 0.2016, 0.7827], ["O", 0.6111, 0.1332, 0.4509], ["Mg", 0.6265, 0.6656, 0.9037], ["Mg", 0.0735, 0.5444, 0.8274], ["Hf", 0.8993, 0.528, 0.7461], ["O", 0.2, 0.043, 0.9628], ["O", 0.1231, 0.104, 0.6837], ["O", 0.3315, 0.0286, 0.5675], ["O", 0.3734, 0.8764, 0.9833], ["Mg", 0.662, 0.6745, 0.7559], ["Mg", 0.2743, 0.0819, 0.9065], ["O", 0.2602, 0.7872, 0.4925], ["O", 0.9851, 0.9705, 0.4915], ["O", 0.3478, 0.247, 0.7531], ["O", 0.1253, 0.9888, 0.8817], ["Mg", 0.5914, 0.3409, 0.8956], ["O", 0.5223, 0.0541, 0.8027], ["Mg", 0.0465, 0.2704, 0.7018], ["Mg", 0.3886, 0.8856, 0.5269], ["Mg", 0.5812, 0.2004, 0.5129], ["O", 0.6551, 0.8501, 0.9099], ["Mg", 0.1367, 0.6836, 0.5241], ["O", 0.8672, 0.9615, 0.9581], ["O", 0.0122, 0.982, 0.7958], ["Mg", 0.3773, 0.5888, 0.9175], ["O", 0.072, 0.8112, 0.7178], ["Mg", 0.3809, 0.1856, 0.818], ["O", 0.5051, 0.2702, 0.9464], ["Mg", 0.8607, 0.6514, 0.5655], ["O", 0.9889, 0.7431, 0.9492], ["O", 0.4038, 0.5039, 0.7625], ["O", 0.4669, 0.8376, 0.8453], ["O", 0.9108, 0.4634, 0.8079], ["O", 0.3676, 0.3856, 0.0028], ["Hf", 0.4035, 0.9126, 0.7863], ["O", 0.6012, 0.0662, 0.5509], ["O", 0.8022, 0.9426, 0.571], ["O", 0.3114, 0.2853, 0.4879], ["O", 0.0178, 0.7582, 0.5628], ["O", 0.8944, 0.3418, 0.7247], ["Mg", 0.7647, 0.8549, 0.6266], ["O", 0.1028, 0.5182, 0.7543], ["Mg", 0.9748, 0.9995, 0.6813], ["O", 0.6964, 0.4419, 0.642], ["O", 0.8558, 0.7051, 0.768], ["O", 0.3485, 0.9649, 0.7244], ["Hf", 0.227, 0.0548, 0.6262], ["O", 0.5155, 0.517, 0.8871], ["Mg", 0.0767, 0.8179, 0.7799], ["O", 0.6586, 0.0925, 0.9828], ["O", 0.4336, 0.4031, 0.6653], ["O", 0.8751, 0.3897, 0.9781], ["Hf", 0.1223, 0.45, 0.5953], ["O", 0.179, 0.5879, 0.6347], ["O", 0.378, 0.1394, 0.6476], ["Hf", 0.7089, 0.0901, 0.6808], ["O", 0.963, 0.4422, 0.4774], ["O", 0.237, 0.3179, 0.5695], ["Mg", 0.9389, 0.3526, 0.9053], ["O", 0.0648, 0.3327, 0.6403], ["O", 0.1434, 0.1349, 0.465], ["Hf", 0.8481, 0.3979, 0.5257], ["Mg", 0.5584, 0.1017, 0.9347], ["O", 0.4344, 0.013, 0.9041], ["O", 0.5234, 0.3073, 0.8277], ["O", 0.0403, 0.7252, 0.8342], ["Hf", 0.5548, 0.3665, 0.6163], ["O", 0.2686, 0.0447, 0.8029], ["O", 0.4474, 0.5237, 0.5909], ["Mg", 0.7915, 0.2016, 0.8575], ["Mg", 0.2322, 0.1085, 0.7417], ["Hf", 0.1047, 0.1081, 0.8301], ["O", 0.8241, 0.9947, 0.7198], ["Mg", 0.9721, 0.9384, 0.5527], ["Mg", 0.5573, 0.6826, 0.5957], ["O", 0.2087, 0.8802, 0.6376], ["O", 0.2565, 0.481, 0.9417], ["Mg", 0.8299, 0.8014, 0.9249], ["O", 0.471, 0.5097, 0.4874], ["Mg", 0.8391, 0.0118, 0.7828], ["Mg", 0.8597, 0.7554, 0.8297], ["O", 0.7332, 0.2923, 0.4859], ["O", 0.93, 0.8564, 0.6487], ["Mg", 0.9306, 0.2877, 0.7884]]}, "structure_after_r2scan": {"lattice_angstrom": [[10.88, 0.0, 0.0], [0.0, 10.88, 0.0], [0.0, 0.0, 30.944]], "sites_fractional": [["Si", 0.0298, 0.0289, 0.4478], ["Si", 0.2407, 0.2348, 0.442], ["Si", 0.0186, 0.5182, 0.4385], ["Si", 0.2219, 0.7372, 0.4435], ["Si", 0.5141, 0.0147, 0.4344], ["Si", 0.7174, 0.2354, 0.4363], ["Si", 0.5083, 0.5219, 0.4362], ["Si", 0.7259, 0.7378, 0.4384], ["Si", 0.1312, 0.3768, 0.3975], ["Si", 0.3698, 0.125, 0.3946], ["Si", 0.1223, 0.8836, 0.3993], ["Si", 0.3645, 0.6326, 0.3969], ["Si", 0.6168, 0.3776, 0.3933], ["Si", 0.8812, 0.13, 0.4015], ["Si", 0.6289, 0.8793, 0.3928], ["Si", 0.8755, 0.6294, 0.3974], ["Si", 0.0008, 0.2528, 0.3534], ["Si", 0.248, 0.9973, 0.3515], ["Si", 0.0004, 0.7549, 0.353], ["Si", 0.2513, 0.5003, 0.3516], ["Si", 0.4952, 0.2491, 0.3504], ["Si", 0.759, 0.0054, 0.3524], ["Si", 0.4979, 0.7516, 0.3518], ["Si", 0.7516, 0.5021, 0.352], ["Si", 0.125, 0.125, 0.3076], ["Si", 0.375, 0.375, 0.3076], ["Si", 0.125, 0.625, 0.3076], ["Si", 0.375, 0.875, 0.3076], ["Si", 0.625, 0.125, 0.3076], ["Si", 0.875, 0.375, 0.3076], ["Si", 0.625, 0.625, 0.3076], ["Si", 0.875, 0.875, 0.3076], ["Si", 0.0, 0.0, 0.2637], ["Si", 0.25, 0.25, 0.2637], ["Si", 0.0, 0.5, 0.2637], ["Si", 0.25, 0.75, 0.2637], ["Si", 0.5, 0.0, 0.2637], ["Si", 0.75, 0.25, 0.2637], ["Si", 0.5, 0.5, 0.2637], ["Si", 0.75, 0.75, 0.2637], ["Si", 0.125, 0.375, 0.2197], ["Si", 0.375, 0.125, 0.2197], ["Si", 0.125, 0.875, 0.2197], ["Si", 0.375, 0.625, 0.2197], ["Si", 0.625, 0.375, 0.2197], ["Si", 0.875, 0.125, 0.2197], ["Si", 0.625, 0.875, 0.2197], ["Si", 0.875, 0.625, 0.2197], ["Si", 0.0, 0.25, 0.1758], ["Si", 0.25, 0.0, 0.1758], ["Si", 0.0, 0.75, 0.1758], ["Si", 0.25, 0.5, 0.1758], ["Si", 0.5, 0.25, 0.1758], ["Si", 0.75, 0.0, 0.1758], ["Si", 0.5, 0.75, 0.1758], ["Si", 0.75, 0.5, 0.1758], ["Si", 0.125, 0.125, 0.1318], ["Si", 0.375, 0.375, 0.1318], ["Si", 0.125, 0.625, 0.1318], ["Si", 0.375, 0.875, 0.1318], ["Si", 0.625, 0.125, 0.1318], ["Si", 0.875, 0.375, 0.1318], ["Si", 0.625, 0.625, 0.1318], ["Si", 0.875, 0.875, 0.1318], ["Si", 0.0045, 0.9961, 0.0875], ["Si", 0.2517, 0.245, 0.0866], ["Si", 0.0052, 0.4918, 0.0876], ["Si", 0.2497, 0.7475, 0.089], ["Si", 0.5092, 0.995, 0.0856], ["Si", 0.7541, 0.2451, 0.0882], ["Si", 0.4994, 0.5027, 0.0877], ["Si", 0.7481, 0.7498, 0.0878], ["Si", 0.1241, 0.3656, 0.0412], ["Si", 0.3822, 0.1218, 0.0425], ["Si", 0.1251, 0.8655, 0.0433], ["Si", 0.3661, 0.6212, 0.0442], ["Si", 0.618, 0.3658, 0.0451], ["Si", 0.8789, 0.1195, 0.0448], ["Si", 0.6347, 0.8679, 0.0388], ["Si", 0.8823, 0.6308, 0.046], ["Si", 0.9754, 0.2612, 0.9986], ["Si", 0.2693, 0.9765, 0.0033], ["Si", 0.0295, 0.7139, 0.9978], ["Si", 0.2498, 0.4883, 0.998], ["Si", 0.4699, 0.2797, 0.998], ["Si", 0.7637, 0.0028, 0.9967], ["Si", 0.4723, 0.7629, 0.0016], ["Si", 0.7867, 0.4624, 0.0182], ["O", 0.6048, 0.2154, 0.7173], ["Mg", 0.0691, 0.765, 0.6233], ["Hf", 0.4704, 0.4735, 0.8229], ["O", 0.7471, 0.9001, 0.8245], ["Hf", 0.3618, 0.5698, 0.6512], ["Mg", 0.7159, 0.3607, 0.7045], ["O", 0.0744, 0.1867, 0.7693], ["O", 0.529, 0.7722, 0.5437], ["Mg", 0.1922, 0.802, 0.8585], ["O", 0.2899, 0.6547, 0.702], ["O", 0.7741, 0.1709, 0.7963], ["O", 0.627, 0.5796, 0.8162], ["O", 0.273, 0.4547, 0.8318], ["O", 0.7692, 0.3611, 0.8848], ["Mg", 0.2414, 0.8336, 0.6967], ["Mg", 0.7585, 0.5966, 0.6651], ["O", 0.2396, 0.2039, 0.8651], ["O", 0.7291, 0.5326, 0.5349], ["Mg", 0.7861, 0.51, 0.8489], ["Mg", 0.8961, 0.7722, 0.7084], ["O", 0.7389, 0.7765, 0.4888], ["O", 0.797, 0.6731, 0.8768], ["Mg", 0.2043, 0.1492, 0.535], ["O", 0.2649, 0.7751, 0.7944], ["O", 0.5056, 0.7756, 0.7512], ["O", 0.2243, 0.539, 0.5459], ["Mg", 0.3647, 0.6606, 0.7576], ["Mg", 0.9664, 0.2049, 0.6078], ["Hf", 0.6033, 0.9621, 0.8575], ["O", 0.9366, 0.594, 0.6868], ["Mg", 0.2571, 0.3999, 0.7675], ["O", 0.4703, 0.955, 0.4783], ["O", 0.6438, 0.1296, 0.8838], ["O", 0.0639, 0.4618, 0.89], ["O", 0.6227, 0.9478, 0.6534], ["O", 0.131, 0.6058, 0.989], ["Mg", 0.1202, 0.612, 0.9221], ["Mg", 0.6616, 0.9007, 0.5303], ["Mg", 0.4223, 0.2343, 0.6969], ["Mg", 0.4767, 0.0993, 0.5935], ["O", 0.4785, 0.7025, 0.6488], ["O", 0.7234, 0.5147, 0.7321], ["Mg", 0.605, 0.6392, 0.5089], ["O", 0.9605, 0.4921, 0.5668], ["Mg", 0.2225, 0.3733, 0.8873], ["Mg", 0.5579, 0.8131, 0.6906], ["O", 0.6146, 0.1924, 0.6266], ["Mg", 0.0245, 0.0243, 0.9385], ["O", 0.737, 0.6851, 0.6084], ["O", 0.0782, 0.0798, 0.5808], ["O", 0.0002, 0.2104, 0.9499], ["O", 0.4927, 0.2958, 0.5562], ["O", 0.2759, 0.7156, 0.9046], ["Hf", 0.3572, 0.4162, 0.5346], ["O", 0.8458, 0.2494, 0.5638], ["Mg", 0.7441, 0.1067, 0.5838], ["Mg", 0.1137, 0.6061, 0.6997], ["O", 0.113, 0.6293, 0.4587], ["O", 0.7187, 0.7453, 0.6986], ["O", 0.6186, 0.6262, 0.4447], ["O", 0.9645, 0.1987, 0.8556], ["O", 0.8482, 0.1158, 0.6434], ["O", 0.4968, 0.6974, 0.9552], ["Mg", 0.424, 0.8309, 0.9145], ["Mg", 0.6043, 0.1942, 0.7821], ["O", 0.609, 0.1309, 0.4499], ["Mg", 0.6161, 0.693, 0.8684], ["Mg", 0.0799, 0.5241, 0.8299], ["Hf", 0.9031, 0.5162, 0.7467], ["O", 0.197, 0.0367, 0.9628], ["O", 0.1155, 0.0983, 0.6811], ["O", 0.3216, 0.0278, 0.564], ["O", 0.3767, 0.8774, 0.9852], ["Mg", 0.6708, 0.6727, 0.7587], ["Mg", 0.2672, 0.0686, 0.9052], ["O", 0.2585, 0.7821, 0.4923], ["O", 0.9846, 0.9695, 0.4915], ["O", 0.3282, 0.2386, 0.7508], ["O", 0.121, 0.9717, 0.8829], ["Mg", 0.5917, 0.3298, 0.8958], ["O", 0.5104, 0.0501, 0.8031], ["Mg", 0.0423, 0.2676, 0.7021], ["Mg", 0.3859, 0.8818, 0.5258], ["Mg", 0.5776, 0.1982, 0.5112], ["O", 0.6413, 0.8519, 0.908], ["Mg", 0.1355, 0.6781, 0.5239], ["O", 0.8582, 0.9538, 0.9585], ["O", 0.997, 0.9439, 0.802], ["Mg", 0.3907, 0.5828, 0.9244], ["O", 0.0815, 0.7853, 0.7184], ["Mg", 0.3665, 0.1783, 0.8169], ["O", 0.4972, 0.2637, 0.9467], ["Mg", 0.8567, 0.6501, 0.5643], ["O", 0.9812, 0.7365, 0.9487], ["O", 0.4128, 0.4962, 0.7627], ["O", 0.4805, 0.8194, 0.8443], ["O", 0.9168, 0.4492, 0.8089], ["O", 0.3713, 0.3871, 0.0049], ["Hf", 0.3996, 0.9039, 0.7849], ["O", 0.5994, 0.0629, 0.5485], ["O", 0.7994, 0.9358, 0.571], ["O", 0.3091, 0.2829, 0.4862], ["O", 0.0155, 0.7538, 0.5623], ["O", 0.8867, 0.3297, 0.7253], ["Mg", 0.7701, 0.8514, 0.6274], ["O", 0.1042, 0.4844, 0.7476], ["Mg", 0.961, 0.0048, 0.679], ["O", 0.692, 0.4361, 0.6457], ["O", 0.8736, 0.6952, 0.7703], ["O", 0.3377, 0.9562, 0.7252], ["Hf", 0.2192, 0.0463, 0.6248], ["O", 0.5079, 0.5037, 0.8874], ["Mg", 0.0823, 0.7902, 0.7803], ["O", 0.657, 0.094, 0.9827], ["O", 0.4277, 0.3976, 0.6639], ["O", 0.8749, 0.3776, 0.9883], ["Hf", 0.1152, 0.4448, 0.5945], ["O", 0.1758, 0.583, 0.6335], ["O", 0.3675, 0.1359, 0.6448], ["Hf", 0.7, 0.0883, 0.6801], ["O", 0.9581, 0.4428, 0.4781], ["O", 0.2226, 0.3111, 0.5668], ["Mg", 0.9471, 0.3324, 0.9023], ["O", 0.0584, 0.3299, 0.6402], ["O", 0.1401, 0.1332, 0.4644], ["Hf", 0.8415, 0.3958, 0.5258], ["Mg", 0.5504, 0.0937, 0.9358], ["O", 0.4299, 0.0055, 0.9021], ["O", 0.5156, 0.2998, 0.8259], ["O", 0.0551, 0.7028, 0.8372], ["Hf", 0.5536, 0.3648, 0.6167], ["O", 0.2596, 0.03, 0.8034], ["O", 0.4517, 0.5173, 0.5889], ["Mg", 0.7856, 0.1971, 0.8579], ["Mg", 0.2184, 0.0941, 0.741], ["Hf", 0.0926, 0.0849, 0.8295], ["O", 0.819, 0.0006, 0.7197], ["Mg", 0.9684, 0.9336, 0.5519], ["Mg", 0.5629, 0.6783, 0.5953], ["O", 0.2123, 0.8705, 0.6359], ["O", 0.2592, 0.4763, 0.9435], ["Mg", 0.8115, 0.793, 0.9259], ["O", 0.4691, 0.4991, 0.4873], ["Mg", 0.833, 0.0029, 0.7823], ["Mg", 0.881, 0.7682, 0.8303], ["O", 0.7273, 0.2926, 0.4853], ["O", 0.9351, 0.8518, 0.6503], ["Mg", 0.9224, 0.2727, 0.7874]]}, "definitions": "The barrier for holes is the channel's valence edge less the insulator's, and that for electrons is the insulator's conduction edge less the channel's. By our own rule, the glass's valence edge passes over one filled level for every 20 anions, which in oxides usually puts it 0.2 to 0.7 eV under the highest, and with nitrogen can put it further. Its conduction edge passes over up to as many empty levels that are spread over fewer than ten atoms.", "run_times": ["r²SCAN and HSE06 on the channel's crystal in our DFT code (8 atoms): 26 s on 16 vCPUs (Intel Xeon).", "melt, quench and vibrations of the glass with PET-MAD, 6 runs (121 atoms): 2,111 to 2,794 s each on 4 vCPUs (AMD EPYC).", "r²SCAN relaxation of the glass in our DFT code, 6 runs (121 atoms): 128 to 686 s each on 16 vCPUs (AMD EPYC, Intel Xeon).", "levels of the glass in our DFT code, once with HSE06 and twice with dielectric-dependent PBE0, 6 runs (121 atoms): 360 to 688 s each on 16 vCPUs (AMD EPYC, Intel Xeon).", "melt and quench of the insulator on the channel with PET-MAD, 10 runs (236 atoms): 1,014 to 1,491 s each on 16 vCPUs (AMD EPYC).", "r²SCAN relaxation of the stack in our DFT code, 10 runs (236 atoms): 115 to 279 s each on 16 vCPUs (AMD EPYC, Intel Xeon)."]}